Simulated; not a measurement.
{"formula": "TaAlGe", "space_group": "F222", "property": "relaxed structure and formation energy", "method": {"name": "r²SCAN", "program": "dft", "known_error": "On alloys and other crystals with few anions or none in our tests, it missed measured formation enthalpies by 0.05 eV per atom and volumes by 1.5% on average. Its competing phases and elements may have used any of our builds. Put on one zero, their energies agreed within 0.13 meV per atom in nine of ten, but about one magnetic run in fifty ended in another state."}, "notes": ["A learned potential took the relaxation's first steps, and DFT finished it. No distortion of lower symmetry was looked for, except any that an order of spins or orbitals brings, so the crystal may be unstable against one.", "The values with spin–orbit coupling rest on a further run, with no atom moved. All the others leave it out.", "The hull is built from a list of measured and predicted phases of these elements, in the same method. Most of those were relaxed by a learned potential and then loosely by DFT, which in a few left the potential's cell as it was.", "In our tests the cohesive energies of 22 transition metals missed by 0.4 eV per atom on average, and a compound carries its elements' errors in proportion.", "The states at the Fermi level are averaged over about 0.1 eV.", "A label such as Ta1 counts that element's sites, in the structure's order.", "The formation energy is relative to bcc Ta, fcc Al and diamond Ge."], "structure": {"cell": {"a": 5.045, "b": 8.575, "c": 8.94}, "sites": [["Ta", "4a", 0, 0, 0], ["Ta", "4c", 0.25, 0.25, 0.25], ["Al", "8i", 0.25, 0.5838, 0.25], ["Ge", "8f", 0, 0.3364, 0]], "relaxed_in": "r²SCAN", "before_relaxation": {"source": "a calculated one from the Alexandria database", "space_group": "F222", "cell": {"a": 5.087, "b": 8.628, "c": 8.993}, "sites": [["Ta", "4a", 0, 0, 0], ["Ta", "4c", 0.25, 0.25, 0.25], ["Al", "8i", 0.25, 0.5832, 0.25], ["Ge", "8f", 0, 0.3357, 0]]}}, "values": {"formation_energy_eV_per_atom": -0.263, "energy_above_hull_meV_per_atom": 49, "cohesive_energy_eV_per_atom": 5.41, "band_gap_eV": 0.0, "states_at_fermi_level_per_eV_per_atom": 0.3, "unenhanced_sommerfeld_coefficient_mJ_per_K2_per_mol_of_atoms": 0.72, "density_g_per_cm3": 9.64, "volume_Å3_per_atom": 16.11, "magnetic_order": "none", "formation_energy_with_spin_orbit_eV_per_atom": -0.265, "band_gap_with_spin_orbit_eV": 0.0, "states_at_fermi_level_with_spin_orbit_per_eV_per_atom": 0.29, "dimensions_of_bonding": 3, "is_polar": false, "nearest_neighbours_Å": {"Al–Ge": 2.66, "Ta–Al": 2.67, "Ta–Ge": 2.67}, "neighbours": {"Ta1": "4 Al at 2.67 Å, 6 Ge (2 at 2.88 and 4 at 2.89 Å) and 4 Ta at 3.34 Å", "Ta2": "4 Ge at 2.67 Å, 6 Al (2 at 2.86 and 4 at 2.90 Å) and 4 Ta at 3.34 Å", "Al": "2 Ge at 2.66 Å, 5 Ta (2 at 2.67, 1 at 2.86 and 2 at 2.90 Å) and 3 Al (1 at 2.85 and 2 at 2.90 Å)", "Ge": "2 Al at 2.66 Å, 5 Ta (2 at 2.67, 1 at 2.88 and 2 at 2.89 Å) and 3 Ge (1 at 2.81 and 2 at 2.93 Å)"}, "lowest_mixture_of_other_formulas": [{"formula": "TaAl3", "space_group": "I4/mmm", "share_of_atoms": 0.444, "formation_energy_eV_per_atom": -0.369, "structure_is_from": "the Materials Project"}, {"formula": "Ta5Ge3", "space_group": "I4/mcm", "share_of_atoms": 0.356, "formation_energy_eV_per_atom": -0.418, "structure_is_from": "our own calculations"}, {"formula": "Ge", "share_of_atoms": 0.2}], "energy_above_that_mixture_meV_per_atom": 49}, "notes_on_the_results": {"notes": ["Another structure of this formula, one from OQMD in space group Fdd2, lies 32 meV per atom below the crystal. That structure has a formation energy of −0.296 eV per atom and 16.0 Å³ per atom, and is listed with 6 atoms in its primitive cell. On its own mesh of k-points, that structure's gap is zero in r²SCAN.", "No lower state came from starting with parallel spins."]}, "run_times": {"relaxation_and_ground_state": ["The learned potential PET-MAD, first guess at the structure, which DFT may not use (6 atoms): 15 s on 4 vCPUs (AMD EPYC).", "r²SCAN single point, 5 runs (6 atoms): from 6 s (96 k-points, spin-polarised) to 18 s (10×10×10 k-mesh) on 4 vCPUs (AMD EPYC), summing to 59 s.", "r²SCAN relaxation (6 atoms, 360 k-points, 6 steps): 22 s on 4 vCPUs (AMD EPYC).", "r²SCAN relaxation (6 atoms, 10×10×10 k-mesh, 5 steps): 12 s on 16 vCPUs (AMD EPYC).", "r²SCAN single point with band energies (6 atoms, 8×8×8 k-mesh, bands at 367 k-points): 8 s on 16 vCPUs (AMD EPYC).", "r²SCAN single point with density of states (6 atoms, 6×6×6 k-mesh, 12×12×12 k-mesh for the density of states): 9 s on 4 vCPUs (AMD EPYC).", "r²SCAN+SOC single point with density of states (6 atoms, 6×6×6 k-mesh, 12×12×12 k-mesh for the density of states): 17 s on 16 vCPUs (AMD EPYC).", "Together these used 17 vCPU-minutes."]}}